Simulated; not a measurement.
{"formula": "MgCoGa", "space_group": "I4mm", "property": "magnetocrystalline anisotropy and orbital moments", "method": {"name": "r²SCAN with spin–orbit coupling, in the projected form, by second variation, summed by tetrahedra", "program": "dft", "known_error": "On 20 ferromagnetic metals in our tests, given their measured structures and orders, it had the measured easy direction for 16 and the anisotropy constant within a factor of two for 10, but another order can reverse its sign. r²SCAN has no unique form for spins that can tilt. On 60 random magnets with small cells, in the DFT code but with smearing, older PAW data and coarser k-meshes, the spin–orbit part in its multicollinear form, which we trust less, differed from the projected form's by a median of 21%, and had the other sign for 6. In the projected form, second variation came within 10% of self-consistent runs for 56 of the 58 of those that had both."}, "notes": ["In the calculated order, spins are opposed in half of the Co–Co pairs at 3.07 Å and in all at 4.34 Å. The real crystal's pattern can be another.", "The anisotropy is for 0 K, and includes the dipolar energy. We haven't tested the orbital moments against measurements.", "The remaining notes are on the crystal's structure and ground state.", "r²SCAN puts the magnetic metals Cr, Fe and Co too low in energy beside many of their compounds, so one that has been made can seem unstable, most of all where that element is among its competing phases.", "r²SCAN can give a metal moments that are too large, or that the real one lacks, and can choose the wrong order."], "caution": "The crystal's structure or ground state is in some doubt; see the notes after the results.", "values": {"anisotropy_constant_MJ_per_m3": 0.38, "anisotropy_energy_meV_per_magnetic_atom": 0.1, "easy_axis": "a", "hard_axis": "[0 1 −0.05]", "direction_is_clear_of_the_k_point_error": true, "orbital_moments_μB": {"spins along a": {"Co": 0.069}, "spins along [0 0.44 1]": {"Co": 0.057}}}, "structure": {"cell": {"a": 3.07, "c": 9.219}, "sites": [["Mg", "2a", 0, 0, 0], ["Co", "2a", 0, 0, 0.3258], ["Ga", "2a", 0, 0, 0.7003]], "relaxed_in": "r²SCAN", "starting_structure": "a calculated one from the Alexandria database"}, "ground_state": {"method": "r²SCAN", "program": "dft", "energy_above_hull_meV_per_atom": 123, "magnetic_order": "antiferromagnetic"}, "notes_on_the_results": {"notes": ["Spin–orbit coupling is added to the collinear state by second variation. In r²SCAN the spin moments within atomic spheres are Co ±1.26 μB.", "The easiest direction is a. Spins along [0 0.44 1] cost 0.103 meV per magnetic atom more, and along [0 1 −0.05], the hardest, 0.178. The barrier between the first two is K = 0.380 MJ/m³, to within about 0.016 from the k-points and how they are summed. The order has less symmetry than the crystal, and this is for the domain whose spins are reversed by the shortest step along b and kept by that along a.", "In meV per magnetic atom, the energy along [0 0.44 1] less that along a is made of +0.105 from spin–orbit coupling in second variation with smearing, −0.007 from removing the smearing and +0.005 from the dipolar fields between the atoms (without a sample's shape). Half the change in each element's spin–orbit energy is Mg +0.000, Co +0.109, Ga −0.006. That splits what two elements cause together equally between them, and would add up to the first part if second order were exact.", "Orbital moments are means over a site's atoms, projected on orthogonalised (Löwdin) atomic orbitals, in second variation, and positive where parallel to the atom's spin.", "The dipolar part is summed over the spin density of the run without spin–orbit coupling. It leaves out each atom's field on itself, taking an atom to be all the points that lie nearest to it. With touching spheres as the atoms, it would be +0.004 meV per magnetic atom, in place of +0.005.", "In its projected form, r²SCAN sees the spin density only along the direction that is being tested, so a tilt of the spins away from that direction has no exchange field.", "The finest k-mesh has 3,840 points. The directions' energies are summed on it by tetrahedra, which have no smearing but converge more slowly with the k-mesh. The density, the spin and orbital moments and the elements' shares have a Gaussian smearing of 0.1 eV. The PAW data and the cutoff, of 561 eV, are the defaults of the DFT code.", "The remaining notes are on the crystal's structure and ground state.", "The crystal lies 123 meV per atom above another structure of this formula, one from OQMD in space group Imma.", "In its magnetic order, a distortion strains the crystal by up to 2.0%, which is averaged out in the structure that is given."]}, "run_times": {"this_property": ["r²SCAN single point (6 atoms, 480 k-points, spin-polarised): 36 s on 4 vCPUs (Intel Xeon).", "NumPy and SciPy, dipolar sum over the spin density: 3 s on 4 vCPUs (Intel Xeon).", "r²SCAN single point with force-theorem magnetic anisotropy, continued from the converged state (6 atoms, 480 k-points, 3,840-point k-mesh for the non-self-consistent bands, spin-polarised): 7.0 min on 4 vCPUs (Intel Xeon).", "Together these used 31 vCPU-minutes."]}}